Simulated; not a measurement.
{"formula": "SrZrSi2O7", "space_group": "C2", "property": "large polarons", "method": {"name": "r²SCAN, by Fröhlich's model and Feynman's solution of it, from the band masses, the Born charges and the vibrations at Γ", "program": "dft", "known_error": "In our tests on six simple semiconductors and halides, the electrons' coupling lay within 20% of the value that follows from measurements in five (listed by Devreese, arXiv:cond-mat/0004497) and was half of it in CuCl (whose measured phonon we took from memory), and holes, edges of d or f bands and compounds of Pb, Bi or Po weren't tested."}, "notes": ["Masses are in electron masses, at the polar phonons' energy from each band edge, and α is the Fröhlich coupling. The model leaves out short-range forces, which can trap a carrier whatever its α.", "Here k is in the reciprocal vectors of the cell that is given.", "The remaining notes are on the crystal's structure and ground state.", "The gap in r²SCAN is typically 20 to 30% too narrow, by our tests."], "caution": "The crystal's structure or ground state is in some doubt; see the notes after the results.", "values": {"electron_frohlich_coupling": 6.28, "electron_polaron_binding_meV": null, "electron_polaron_mass_m_e": null, "hole_frohlich_coupling": 6.67, "hole_polaron_binding_meV": null, "hole_polaron_mass_m_e": null, "mean_longitudinal_polar_phonon_meV": 63}, "structure": {"cell": {"a": 7.035, "b": 8.757, "c": 4.685, "beta": 100.1}, "sites": [["Sr", "2a", 0, 0, 0], ["Zr", "2a", 0, 0.5996, 0], ["Si", "4c", 0.2095, 0.2761, 0.4257], ["O", "2b", 0, 0.2129, 0.5], ["O", "4c", 0.1364, 0.7808, 0.277], ["O", "4c", 0.1757, 0.4363, 0.2463], ["O", "4c", 0.223, 0.644, 0.7803]], "relaxed_in": "r²SCAN", "starting_structure": "a calculated one from the Alexandria database"}, "ground_state": {"method": "r²SCAN", "program": "dft", "energy_above_hull_meV_per_atom": 30, "magnetic_order": "none"}, "notes_on_the_results": {"notes": ["ε∞ is 3.19 and ε₀ is 11.5, and 1/ε∞ − 1/ε₀, as a mean over directions, is 0.225. The longitudinal polar modes that screen most lie between 29 and 132 meV. One mean stands for them only roughly.", "Electrons, at the zone-boundary point k = (0, 1, 0): the conductivity mass is 3.0, and α uses ⟨√m⟩² = 3.1. Summed over the polar modes, α is 6.28, and with a mean phonon of 63 meV the length √(ħ/2mω) is 4.4 Å. The polaron is bound by 447 meV, and its mass is 30. The polaron's binding and mass count as no value, since so strongly coupled a carrier may well trap itself and hop, which a large polaron's model doesn't describe. Another valley at Γ, 0.10 eV further from the gap, is left out.", "Holes, at Γ: the conductivity mass is 3.2, and α uses ⟨√m⟩² = 3.7. Summed over the polar modes, α is 6.67, and with a mean phonon of 65 meV the length √(ħ/2mω) is 4.0 Å. The polaron is bound by 494 meV, and its mass is 120. With the band's anisotropy, the coupling is taken to add to the polaron's mass as α = 8.25 would in a round band. By direction and band, the masses run from about 1.6 to 7.7 or more, so one mass stands for them only roughly. The polaron's binding and mass count as no value, since so strongly coupled a carrier may well trap itself and hop, which a large polaron's model doesn't describe. Another valley at a point near k = (0.07, 0, 0.37), 0.07 eV further from the gap, is left out.", "The remaining notes are on the crystal's structure and ground state.", "Another structure of this formula, a measured one (COD 2009819) in space group P2_1/c, lies 21 meV per atom below the crystal."]}, "run_times": {"this_property": ["r²SCAN DFPT Γ-point phonons, permittivity and Born charges with their ground state (11 atoms, 75 k-points, further k-points of its own for the field's response): 40 s on 16 vCPUs (Intel Xeon).", "r²SCAN single point with band energies, 7 runs (11 atoms, 75 k-points): from 10 s (bands at 5 k-points) to 36 s (bands at 105 k-points) on 4 vCPUs (Intel Xeon), summing to 2.0 min.", "Together these used 19 vCPU-minutes."]}}